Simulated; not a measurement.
{"formula": "SrCaI4", "space_group": "P2/m", "property": "effective masses", "method": {"name": "r²SCAN+rVV10 without spin–orbit coupling or phonons, as the bare bands' conductivity masses, averaged over each edge's carriers at 300 K", "program": "The DFT code and BoltzTraP2 26.3.1", "known_error": "In our tests against HSE06 with spin–orbit coupling, r²SCAN's mean masses were 8% off for the electrons of 12 semiconductors and 13% off for the holes of nine, which were mostly too light."}, "notes": ["The layers lie in the bc plane.", "A carrier's mass is the harmonic mean over directions.", "The distance to the next band is the least at one k-point, among the states within 0.1 eV of the edge.", "Spin–orbit coupling on its heavy atoms can change the masses markedly.", "Coordinates of k are in the reciprocal axes of the conventional cell.", "The remaining notes are on the crystal's structure and ground state.", "The gap of a halide in r²SCAN+rVV10 is typically 25 to 35% too narrow, by our tests.", "With spin–orbit coupling a gap in r²SCAN+rVV10 is usually too narrow, so it needn't be nearer the real one than the gap without."], "caution": "The crystal's structure or ground state is in some doubt; see the notes after the results.", "values": {"electron_mass_mₑ": 0.73, "electron_masses_by_direction_mₑ": {"at 4° from the normal to the ab plane": 0.49, "along b": 0.66, "at 4° from a": 1.9}, "electron_mass_within_layers_mₑ": 0.56, "electron_density_of_states_mass_mₑ": 0.9, "effective_density_of_conduction_states_at_300_K_per_cm3": 2.1e+19, "conduction_bottom_at": "zone-boundary point k = (0, 0.5, 0.5)", "distance_to_the_next_conduction_band_eV": 0.14, "hole_mass_mₑ": 0.91, "hole_masses_by_direction_mₑ": {"along a": 0.45, "along c": 1.9, "along b": 1.9}, "hole_mass_within_layers_mₑ": 1.9, "hole_density_of_states_mass_mₑ": 1.1, "effective_density_of_valence_states_at_300_K_per_cm3": 3e+19, "valence_top_at": "Γ", "distance_to_the_next_valence_band_eV": 0.21}, "structure": {"cell": {"a": 6.973, "b": 4.594, "c": 7.998, "beta": 90.2}, "sites": [["Sr", "1a", 0, 0, 0], ["Ca", "1f", 0, 0.5, 0.5], ["I", "2m", 0.2524, 0, 0.345], ["I", "2n", 0.261, 0.5, 0.8212]], "relaxed_in": "r²SCAN+rVV10", "starting_structure": "a calculated one from the Materials Project"}, "ground_state": {"method": "r²SCAN+rVV10", "program": "dft", "energy_above_hull_meV_per_atom": 11, "magnetic_order": "none"}, "notes_on_the_results": {"notes": ["The remaining notes are on the crystal's structure and ground state.", "Learned potentials relaxed some other structures of this formula and put them higher, and DFT didn't calculate them, so one may still be lower."]}, "run_times": {"this_property": ["r²SCAN+rVV10 single point with band energies (6 atoms, 48 k-points, bands at 64 k-points): 17 s on 4 vCPUs (Intel Xeon).", "r²SCAN+rVV10 single point with band energies, 5 runs (6 atoms, 48 k-points): from 5 s (bands at 262 k-points) to 13 s (bands at 320 k-points) on 16 vCPUs, summing to 41 s.", "BoltzTraP2, band interpolation and Boltzmann transport (6 atoms, 5 bands, 689 irreducible k-points): 24 s on 4 vCPUs (Intel Xeon).", "Together these used 14 vCPU-minutes."]}}